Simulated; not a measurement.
{"material": "amorphous SiO₂/largely crystalline HfO₂ with an oxide layer of 75% Ce and 25% Nb", "family": "dipole layers between amorphous silica and largely crystalline hafnia", "design": {"dopant": "Nb", "codopant": "Ce", "share": 75}, "added_cations_1e14_per_cm2": {"Ce": 5.44, "Nb": 1.81}, "method": "Learned potentials made this structure. NEP89 quenched the two films, and PET-MAD relaxed them, and then, with every mass set to 25 u, melted the middle of the stack at 5000 K, held it at 3200 K for 4.5 ps, cooled it to 1400 K in 9 ps and then to 100 K, and relaxed it. r²SCAN at 500 eV (PAW, Γ point, dipole correction) then relaxed it for up to 12 steps, towards 0.12 eV/Å. Atoms tagged 0 stayed where the potentials put them, and those tagged 2 moved as one body. The undoped stacks' and crystalline oxides' values were calculated beforehand in the DFT code, with the same PAW files. A threshold shift is the vacuum step of a blank, which is the same stack with a layer of HfO₂, less this stack's.", "check_against_measurements": "This method missed its check: for six elements, differences between mean shifts were 0.32 V off, where 0.25 was allowed and predicting no change gives 0.44. That supports a large change's direction, and not its size. The other quantities are unchecked. No measured shift was compared for Ce. No measured shift was compared for Nb.", "limits": "There is no silicon channel, gate metal or fixed charge, and the layer was put at the interface by hand. The potentials have no explicit long-range electrostatics. PET-MAD's energies favour large dipoles more than r²SCAN's do, so it probably exaggerates differences between layers. The slab's free faces can set its gap. The melt's height is fixed by an assumed volume for each oxide, which the added thickness mostly repeats.", "note": "This is one small glass. Its step scatters from glass to glass by 0.6 to 1.2 V, depending on the layer, so only the mean of many is a prediction. A state's shares are as the DFT code divides it among the atoms, and another division would give other shares.", "zero_of_the_shifts": "The blank only adds HfO₂ to HfO₂, which should shift nothing, yet its vacuum step lies 0.26 ± 0.05 V from that of the stack with no layer, for an unknown cause. So the zero of these shifts is unsure by about that much, and those from the blank were mostly more negative than the measured ones.", "threshold_shift_of_all_cells_V": {"mean": -0.548, "standard_error": 0.058, "cells": 121, "mean_from_the_stack_with_no_layer": -0.285}, "r2SCAN": {"vacuum_step_hafnia_less_silica_eV": 0.127, "slab_gap_eV": 0.245, "highest_filled_state_shares": {"O": 0.96, "Si": 0.0, "Hf": 0.04, "Ce": 0.0, "Nb": 0.0}, "lowest_empty_state_shares": {"O": 0.04, "Si": 0.0, "Hf": 0.0, "Ce": 0.96, "Nb": 0.0}, "threshold_shift_V": -1.093, "largest_force_left_eV_per_angstrom": 0.081, "dopants": {"Ce": {"effective_coordination_number": 4.61, "oxygen_bond_angstrom": 2.215, "share_of_its_oxygens_on_Si": 0.52, "share_of_its_oxygens_on_Hf": 0.48}, "Nb": {"effective_coordination_number": 4.24, "oxygen_bond_angstrom": 1.896, "share_of_its_oxygens_on_Si": 0.33, "share_of_its_oxygens_on_Hf": 0.44}}, "Si_O_Si_bridges": 39, "oxygens_on_one_Si": 18, "O_O_bonds": 0}, "HSE06_on_that_structure": {"vacuum_step_hafnia_less_silica_eV": 0.17, "slab_gap_eV": 1.591}, "structure_from_the_learned_potentials": {"cell_angstrom": [10.5, 10.5, 30.0], "elements": "O Si Si Si O O O Si O O O O O O O Si O O Si Si O O Si O O Si O O Si O Si O Si O Si O O O Si O O O O O Si Si O O O Si O O O O Si O O Si O O O O O Si O Si O Si Si Si O O O O Hf O O O Hf Hf O Hf O Hf Hf O O Hf O O O O Hf O O O O Hf Hf O O O Hf O O Hf O O O O Hf O Hf Hf O O Hf Hf Hf O O O O O O O O O Hf O O Hf Hf Hf Hf O O O O Hf O O O O O Ce O O O O O O O Ce Nb O O Ce O Ce O Ce O Ce O O Nb O O", "tags": "0001010110010101001110110111000101111000000100001001010101111010110001011212121111122222121211121222222211212221121212112122121111212212112221111111111111111111111111111", "positions_angstrom": [[7.743, 0.365, 5.801], [9.655, 6.299, 8.42], [7.18, 1.645, 6.676], [8.807, 6.368, 11.343], [1.966, 5.513, 6.003], [2.834, 3.792, 10.004], [10.245, 7.582, 7.635], [2.791, 9.591, 10.476], [2.705, 0.66, 10.754], [6.762, 8.245, 5.607], [7.498, 1.3, 8.254], [1.927, 4.521, 16.961], [8.402, 5.485, 7.769], [5.203, 1.174, 11.391], [0.429, 5.288, 8.341], [1.522, 8.642, 15.888], [3.124, 0.401, 7.028], [3.268, 7.054, 7.765], [3.331, 3.179, 14.495], [5.997, 5.503, 11.103], [2.249, 7.616, 16.861], [9.973, 4.476, 6.05], [6.483, 9.088, 14.17], [6.944, 9.948, 10.358], [5.882, 6.712, 7.594], [1.485, 9.548, 13.129], [7.191, 6.59, 11.356], [9.194, 4.803, 11.567], [1.796, 0.036, 7.897], [5.55, 1.588, 6.477], [4.544, 6.226, 8.352], [1.904, 8.929, 11.684], [3.195, 3.532, 8.444], [9.294, 6.827, 9.869], [1.97, 0.827, 15.259], [0.859, 2.183, 18.793], [8.541, 6.161, 19.412], [1.057, 1.199, 8.792], [6.973, 10.341, 8.803], [4.412, 6.795, 5.467], [4.245, 4.676, 7.97], [9.366, 8.758, 5.615], [4.045, 2.17, 8.553], [6.227, 9.484, 12.6], [7.913, 9.271, 6.196], [8.308, 4.665, 6.372], [7.144, 5.593, 5.568], [2.264, 9.379, 8.943], [6.856, 4.11, 10.663], [2.872, 6.86, 6.188], [5.365, 10.351, 8.445], [4.989, 6.108, 9.946], [7.734, 9.245, 7.844], [4.347, 9.153, 10.749], [6.051, 6.814, 5.982], [9.676, 0.177, 10.37], [7.751, 3.126, 6.346], [8.371, 3.472, 10.975], [0.505, 8.963, 18.714], [6.623, 4.582, 15.027], [10.465, 8.994, 16.109], [1.903, 3.441, 7.432], [2.822, 2.129, 15.658], [0.908, 4.65, 6.909], [5.224, 5.336, 12.538], [5.531, 10.133, 11.286], [0.64, 10.018, 6.926], [0.274, 8.526, 6.435], [4.538, 0.976, 7.595], [10.456, 1.578, 10.007], [1.712, 7.989, 5.797], [9.274, 2.775, 9.764], [6.15, 7.509, 14.302], [2.175, 5.846, 22.712], [9.42, 2.287, 18.99], [10.148, 2.35, 22.505], [10.377, 3.955, 14.856], [2.176, 9.346, 22.714], [5.148, 1.955, 19.062], [4.766, 6.094, 20.427], [5.576, 9.983, 15.157], [10.271, 5.521, 20.393], [9.094, 3.84, 20.294], [3.642, 9.345, 24.112], [6.306, 0.602, 23.01], [7.421, 2.353, 22.712], [4.893, 5.851, 22.528], [6.306, 7.6, 23.01], [8.71, 0.963, 17.536], [4.936, 0.599, 24.484], [3.389, 9.13, 18.654], [7.752, 4.102, 24.529], [10.22, 9.607, 20.43], [8.946, 0.661, 20.089], [1.231, 4.114, 20.867], [7.418, 9.352, 22.715], [9.284, 3.861, 17.602], [3.641, 2.344, 24.112], [8.898, 2.35, 24.093], [10.191, 7.6, 24.459], [7.75, 0.603, 24.528], [10.147, 5.849, 22.505], [3.64, 5.845, 24.11], [4.893, 9.35, 22.529], [8.525, 8.776, 19.59], [2.035, 7.6, 19.118], [2.493, 7.594, 24.528], [6.165, 0.348, 20.395], [2.494, 4.095, 24.528], [4.937, 7.596, 24.485], [1.062, 0.595, 22.993], [9.856, 6.32, 16.18], [2.149, 2.285, 20.238], [1.062, 4.095, 22.99], [8.036, 1.54, 14.943], [2.493, 0.595, 24.533], [7.314, 4.546, 19.374], [8.898, 5.849, 24.092], [9.062, 10.471, 15.816], [3.628, 3.316, 19.207], [10.192, 4.097, 24.461], [3.275, 5.988, 18.946], [10.189, 0.6, 24.46], [4.937, 4.099, 24.486], [5.853, 8.804, 18.706], [4.894, 2.352, 22.529], [3.394, 7.706, 20.716], [2.32, 0.381, 13.68], [4.638, 9.349, 20.341], [0.523, 6.15, 18.628], [2.176, 2.344, 22.714], [3.918, 4.832, 17.417], [1.061, 7.596, 22.99], [8.897, 9.35, 24.092], [7.432, 10.297, 18.815], [7.42, 5.85, 22.713], [3.706, 0.858, 20.072], [4.782, 6.477, 16.302], [7.752, 7.6, 24.527], [6.306, 4.101, 23.011], [10.147, 9.35, 22.505], [2.416, 10.048, 16.151], [1.098, 0.546, 20.913], [5.698, 5.478, 18.626], [2.201, 3.239, 13.339], [3.366, 2.416, 11.536], [9.417, 7.494, 12.302], [8.449, 2.415, 12.205], [10.481, 10.188, 13.077], [0.674, 7.541, 20.848], [6.096, 4.42, 20.905], [7.119, 2.575, 18.982], [4.674, 2.496, 13.888], [9.291, 7.629, 17.841], [0.112, 4.698, 16.578], [3.762, 4.619, 15.098], [5.668, 0.636, 17.615], [6.124, 2.005, 15.609], [0.701, 2.167, 11.357], [8.81, 9.501, 11.936], [8.078, 9.406, 14.248], [10.3, 2.483, 13.377], [5.943, 7.607, 20.908], [4.661, 8.802, 16.993], [5.107, 3.148, 17.131], [0.372, 1.107, 15.336], [5.402, 5.734, 14.547], [7.919, 9.155, 16.993], [1.695, 8.403, 14.265]]}, "structure_after_r2SCAN": {"cell_angstrom": [10.5, 10.5, 30.0], "elements": "O Si Si Si O O O Si O O O O O O O Si O O Si Si O O Si O O Si O O Si O Si O Si O Si O O O Si O O O O O Si Si O O O Si O O O O Si O O Si O O O O O Si O Si O Si Si Si O O O O Hf O O O Hf Hf O Hf O Hf Hf O O Hf O O O O Hf O O O O Hf Hf O O O Hf O O Hf O O O O Hf O Hf Hf O O Hf Hf Hf O O O O O O O O O Hf O O Hf Hf Hf Hf O O O O Hf O O O O O Ce O O O O O O O Ce Nb O O Ce O Ce O Ce O Ce O O Nb O O", "tags": "0001010110010101001110110111000101111000000100001001010101111010110001011212121111122222121211121222222211212221121212112122121111212212112221111111111111111111111111111", "positions_angstrom": [[7.743, 0.365, 5.801], [9.655, 6.299, 8.42], [7.18, 1.645, 6.676], [8.825, 6.357, 11.337], [1.966, 5.513, 6.003], [2.831, 3.788, 10.0], [10.245, 7.582, 7.635], [2.823, 9.575, 10.459], [2.73, 0.637, 10.751], [6.762, 8.245, 5.607], [7.498, 1.3, 8.254], [2.036, 4.473, 16.876], [8.402, 5.485, 7.769], [5.243, 1.126, 11.366], [0.429, 5.288, 8.341], [1.58, 8.599, 15.815], [3.124, 0.401, 7.028], [3.268, 7.054, 7.765], [3.433, 3.125, 14.47], [6.021, 5.495, 11.071], [2.312, 7.568, 16.772], [9.973, 4.476, 6.05], [6.559, 9.052, 14.123], [6.976, 9.918, 10.342], [5.882, 6.712, 7.594], [1.551, 9.488, 13.08], [7.212, 6.58, 11.329], [9.209, 4.791, 11.543], [1.796, 0.036, 7.897], [5.55, 1.588, 6.477], [4.544, 6.226, 8.352], [1.938, 8.865, 11.632], [3.195, 3.532, 8.444], [9.311, 6.832, 9.868], [2.057, 0.788, 15.175], [0.929, 2.223, 18.662], [8.615, 6.171, 19.314], [1.057, 1.199, 8.792], [6.973, 10.341, 8.803], [4.412, 6.795, 5.467], [4.245, 4.676, 7.97], [9.366, 8.758, 5.615], [4.045, 2.17, 8.553], [6.261, 9.418, 12.558], [7.913, 9.271, 6.196], [8.308, 4.665, 6.372], [7.144, 5.593, 5.568], [2.264, 9.379, 8.943], [6.878, 4.113, 10.595], [2.872, 6.86, 6.188], [5.365, 10.351, 8.445], [4.997, 6.113, 9.937], [7.734, 9.245, 7.844], [4.376, 9.124, 10.715], [6.051, 6.814, 5.982], [9.678, 0.198, 10.349], [7.751, 3.126, 6.346], [8.384, 3.469, 10.927], [0.575, 8.946, 18.589], [6.713, 4.538, 14.974], [10.53, 8.979, 16.014], [1.903, 3.441, 7.432], [2.935, 2.059, 15.616], [0.908, 4.65, 6.909], [5.258, 5.295, 12.496], [5.566, 10.086, 11.264], [0.64, 10.018, 6.926], [0.274, 8.526, 6.435], [4.538, 0.976, 7.595], [10.472, 1.598, 10.006], [1.712, 7.989, 5.797], [9.304, 2.79, 9.718], [6.285, 7.467, 14.267], [2.246, 5.855, 22.585], [9.492, 2.3, 18.916], [10.219, 2.36, 22.379], [10.47, 3.943, 14.854], [2.247, 9.356, 22.588], [5.239, 1.952, 19.004], [4.841, 6.099, 20.326], [5.661, 9.958, 15.098], [10.332, 5.516, 20.297], [9.152, 3.847, 20.201], [3.713, 9.354, 23.986], [6.377, 0.611, 22.884], [7.492, 2.362, 22.586], [4.964, 5.86, 22.402], [6.377, 7.609, 22.884], [8.787, 0.999, 17.408], [5.008, 0.608, 24.358], [3.452, 9.123, 18.541], [7.823, 4.111, 24.402], [10.293, 9.604, 20.318], [9.018, 0.658, 19.954], [1.302, 4.122, 20.73], [7.49, 9.361, 22.589], [9.33, 3.906, 17.532], [3.712, 2.354, 23.986], [8.969, 2.36, 23.966], [10.262, 7.61, 24.333], [7.821, 0.612, 24.401], [10.218, 5.859, 22.379], [3.711, 5.854, 23.984], [4.964, 9.36, 22.403], [8.599, 8.781, 19.464], [2.098, 7.582, 19.021], [2.564, 7.604, 24.402], [6.235, 0.366, 20.265], [2.565, 4.105, 24.402], [5.008, 7.606, 24.359], [1.133, 0.605, 22.867], [9.988, 6.339, 16.063], [2.207, 2.29, 20.123], [1.132, 4.104, 22.864], [8.169, 1.541, 14.807], [2.564, 0.604, 24.407], [7.391, 4.556, 19.259], [8.969, 5.858, 23.966], [9.163, 10.47, 15.735], [3.723, 3.327, 19.11], [10.263, 4.106, 24.335], [3.348, 5.99, 18.839], [10.26, 0.609, 24.334], [5.008, 4.108, 24.36], [5.918, 8.817, 18.583], [4.965, 2.361, 22.403], [3.454, 7.721, 20.606], [2.414, 0.306, 13.608], [4.697, 9.355, 20.244], [0.581, 6.096, 18.48], [2.247, 2.353, 22.588], [3.997, 4.797, 17.365], [1.132, 7.606, 22.864], [8.968, 9.359, 23.966], [7.516, 10.306, 18.695], [7.491, 5.86, 22.587], [3.773, 0.854, 19.95], [4.855, 6.459, 16.207], [7.822, 7.609, 24.401], [6.377, 4.11, 22.885], [10.218, 9.359, 22.379], [2.474, 10.002, 16.07], [1.16, 0.554, 20.766], [5.766, 5.467, 18.5], [2.279, 3.179, 13.332], [3.423, 2.403, 11.521], [9.434, 7.476, 12.304], [8.458, 2.412, 12.146], [10.543, 10.112, 13.03], [0.731, 7.531, 20.7], [6.163, 4.419, 20.771], [7.207, 2.582, 18.856], [4.764, 2.449, 13.838], [9.352, 7.629, 17.742], [0.22, 4.751, 16.603], [3.863, 4.578, 15.034], [5.776, 0.648, 17.515], [6.263, 1.98, 15.594], [0.703, 2.169, 11.358], [8.862, 9.492, 11.914], [8.146, 9.42, 14.159], [10.293, 2.564, 13.381], [6.009, 7.61, 20.767], [4.716, 8.755, 16.906], [5.199, 3.119, 17.022], [0.467, 1.099, 15.226], [5.494, 5.696, 14.5], [7.989, 9.18, 16.87], [1.77, 8.332, 14.198]]}, "run_times": ["melt and quench of 2 cells with the learned potential PET-MAD, 64 runs (169 atoms): 2,095 to 5,695 s each on 4 vCPUs (AMD EPYC, Intel Xeon).", "r²SCAN relaxation, 127 runs (169 atoms): 546 to 6,864 s each on 16 vCPUs (AMD EPYC, Intel Xeon).", "HSE06 single point, 4 runs (169 atoms): 672 to 1,962 s each on 16 vCPUs (AMD EPYC, Intel Xeon).", "r²SCAN relaxation, with no result as it passed its time limit: 21,604 s on 16 vCPUs (Intel Xeon)."]}